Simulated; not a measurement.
{"fragment": "MoOF", "formula": "MoOF", "covered_by": "N*, 8 in the cell, or 7.1 a nm²", "face": "Mo(110)", "about": "Part of a network of reactions for the thermal atomic layer deposition of Mo on itself. The slab was cut from the crystal at rev-vdW-DF2's lattice (a = 3.149 Å), and is 6.7 Å thick, with its lowest 50% of atoms held. In rev-vdW-DF2's tests of this slab with Cl, CO and an adatom, a finer k-mesh than the energies' moved an energy of adsorption by up to 0.03 eV (1.5%), a wider cell (where the site was the same) by 0.02 eV (0.8%), and more held layers by 0.02 eV (0.9%), where the percentages are of those energies' mean size. ", "method": "Plane-wave PAW DFT in our DFT code. rev-vdW-DF2 made the structures and vibrations, from starts that learned potentials proposed, and r²SCAN+rVV10, optB88-vdW and RPBE are single points on those structures. optB88-vdW is close kin to rev-vdW-DF2, so their agreement shows little. RPBE has no dispersion, so it binds large fragments too weakly, to the slab and to each other. A star marks what is adsorbed. Energies are electronic, with no zero-point energy unless they say so. PET-MAD ran with D3 dispersion. The slab is Mo64, with its lowest 32 atoms held, in a cell of 1.12 nm² by 25 Å, with a dipole correction. Its k-mesh is 2×2 shifted for structures and 3×3 for energies, which are extrapolated from a Gaussian smearing of 0.2 eV. Each energy had a search for lower electronic states. rev-vdW-DF2's also tested for a magnet, and the other methods have spin only where it found one. In a bond or a structure the slab's atoms are marked (s) and the layer's (l), and z is from the slab's highest atom under the layer alone. Atoms count as bonded within 1.22 times the sum of their covalent radii plus 0.1 Å, and hollows of different stacking aren't told apart. Wavenumbers are with the slab held still, so by the reduced mass the stretch of a bond to one of its atoms is too low, by up to about half where that atom is much the lighter. The layer is held still too, so the stretch of a heavy atom's bond to one of its light atoms can be several times too low. The layer's copies are spectators, and whatever the equation names is added to them. Every structure has that same count, which stay whole on the slab but are arranged anew, and its energy is taken against the layer alone, as its own search arranged it, which needn't be the lowest way. What is added can squeeze the spectators into the rest of a small cell, which can cost more than on a wide face at this coverage. Only a metal atom that is added, bare or in a complex, may bond to spectators, and not if one of its ligands is their like. Any other bond to one counts as another species, and so as another step. Whether such a layer would form, or last at a process's temperature, isn't tested here.", "the_layer_alone_in_rev-vdW-DF2": {"copies_by_their_bonds": {"N to 3 Mo": 6, "N to 4 Mo": 2}}, "known_errors": ["Against 9 binding energies of H, O and small molecules on Ru, Rh and Ir, derived from measurements, the mean absolute error was 0.33 eV (29% of the mean size) in rev-vdW-DF2, 0.49 (43%) in r²SCAN+rVV10, 0.33 (29%) in optB88-vdW and 0.29 (25%) in RPBE. In rev-vdW-DF2, all of them were too strong. RPBE's error is mostly that of NH₃ and two alkanes, which it binds too weakly or not at all. In rev-vdW-DF2, 7 differences between them of over 0.2 eV (0.61 on average) were 25% off, and 100% had the right sign. So rev-vdW-DF2 missed our pass mark (0.2 eV and 25%, with differences under 50% off and 85% right in sign). Trends between faces are barely tested. No measured case had a halogen, a precursor or a large ligand, or was on Mo or a compound.", "In all 26 whole reactions that were checked against tabulated enthalpies (of metal halides, carbonyls and RuO₄), all four methods put the way from the gaseous precursor to the film too far uphill, by a mean 1.6 to 1.9 eV a molecule (47% to 57% of the mean size). Their spread doesn't show this error, and how it's shared among the steps is unknown.", "That check is of clean faces. Among spectators only two values were checked, water's binding among O on Ru and CO's barrier to burning among O on Rh (with 0.44 of a layer, against the measured 0.5), and the mean absolute error was 0.18 eV (20% of the mean size) in rev-vdW-DF2, 0.33 (37%) in r²SCAN+rVV10, 0.18 (21%) in optB88-vdW and 0.27 (30%) in RPBE. These are too few for a pass.", "A lower arrangement may exist. A fragment that is no step's reactant has seldom had such a start.", "Of 161 random states and tops on covered faces, a search twice as long from another seed found one lower by over 0.1 eV for 29 (18%), by 1.12 eV at most, and only a higher one for 25. It found one for 1 of the 2 that had none.", "In 14 random cases with no spin in the narrower cells, VASP's r²SCAN+rVV10 gave the saddles' heights over their two ends within 0.008 eV of this program's on average (1.0% of their mean size), and 0.04 eV at worst."], "search": "The learned potential PET-MAD relaxed 56 starts, and then 32 changes to the lowest. Another learned potential relaxed the lowest again. DFT relaxed 5 of the proposed structures.", "reaction": "MoOF(g) → MoOF*", "its_energy_eV": {"covered": {"rev-vdW-DF2": -5.1, "r²SCAN+rVV10": -4.98, "optB88-vdW": -4.98, "RPBE": -3.75, "range": "1.35 eV, 29% of their mean size (0.12 eV without RPBE)", "signs": "agree"}, "clean": {"rev-vdW-DF2": -5.6, "r²SCAN+rVV10": -5.58, "optB88-vdW": -5.54, "RPBE": -4.38}}, "rise_from_the_clean_face_eV": {"rev-vdW-DF2": 0.5, "r²SCAN+rVV10": 0.59, "optB88-vdW": 0.56, "RPBE": 0.64, "range": "0.14 eV, 24% of their mean size (0.09 eV without RPBE)", "signs": "agree"}, "in_rev-vdW-DF2": {"bonded": "Mo to 4 Mo; O to 3 Mo; Mo to a spectator's N", "bonded_on_the_clean_face": "Mo to 4 Mo; O to 3 Mo", "bonds_to_the_slab_Å": {"Mo1–Mo(s)": [2.53, 2.59, 2.78, 2.98], "O3–Mo(s)": [2.06, 2.06, 2.1]}, "own_bonds_Å": {"Mo1–F2": 1.88, "Mo1–O3": 2.25}, "bader_charge_e": -0.49, "bader_charges_e": {"Mo1": 1.2, "F2": -0.61, "O3": -1.08}, "work_function_eV": {"the_layer_alone": 5.34, "with_it": 5.64}, "wavenumbers_cm-1": "43 98 155 187 223 337 390 486 626", "to_the_nearest_spectators_Å": ["Mo1–N(l) 1.95", "O3–N(l) 3.04", "Mo1–N(l) 3.43"], "structure_Å": "Mo1 0.00 0.00 1.82; F2 -0.11 -0.48 3.64; O3 0.39 -2.15 1.28; Mo(s) -0.84 -1.33 -0.16; Mo(s) -1.77 1.26 0.08; Mo(s) 1.94 -1.47 0.11; Mo(s) 1.09 1.13 -0.25; Mo(s) 0.13 -3.85 0.06; N(l) -0.15 1.87 1.28; N(l) -1.42 -4.59 1.05; N(l) -3.30 0.54 1.05"}, "run_times": ["a search for a fragment's layers with the learned potential PET-MAD (86 atoms): 2,232 s on 16 vCPUs (AMD EPYC).", "anneals by molecular dynamics, and relaxations with a learned potential, and not DFT (72 atoms): 93 s on one shared H100.", "relaxations with a learned potential, and not DFT, 2 runs (72 to 75 atoms): 2 s each on one shared H100.", "rev-vdW-DF2 relaxation of a slab in our DFT code, 10 runs (72 to 75 atoms): 46 to 262 s each on 16 vCPUs (AMD EPYC, Intel Xeon).", "rev-vdW-DF2 single point on a slab in our DFT code, with a search for lower electronic states, 5 runs (72 to 75 atoms): 85 to 920 s each on 16 vCPUs (AMD EPYC, Intel Xeon).", "a search for a fragment's poses with the learned potential PET-MAD (67 atoms): 117 s on 16 vCPUs (AMD EPYC).", "a search for a fragment's poses among spectators with the learned potential PET-MAD (75 atoms): 691 s on 16 vCPUs (Intel Xeon).", "r²SCAN+rVV10 single point on a slab in our DFT code, with a search for lower electronic states, 2 runs (72 to 75 atoms): 176 to 491 s each on 16 vCPUs (AMD EPYC, Intel Xeon).", "optB88-vdW single point on a slab in our DFT code, with a search for lower electronic states, 2 runs (72 to 75 atoms): 127 to 208 s each on 16 vCPUs (AMD EPYC, Intel Xeon).", "RPBE single point on a slab in our DFT code, with a search for lower electronic states, 2 runs (72 to 75 atoms): 41 to 43 s each on 16 vCPUs (AMD EPYC).", "rev-vdW-DF2 force constants of an adsorbate by finite differences in our DFT code (75 atoms): 255 s on 16 vCPUs (AMD EPYC)."]}